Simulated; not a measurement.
{"formula": "Ba2Sr9Ca", "space_group": "P4/mmm", "property": "magnetic ground state among collinear orders", "method": {"name": "r²SCAN", "program": "dft", "known_error": "On metals with no moment on V to Ni or in an f shell in our tests, it told rightly whether a magnet has a net moment or is an antiferromagnet in 4 of 7, gave moments to 7 of 18 that have no magnetic order, and made weak magnets' moments several times too large. Its competing phases and elements may have used any of our builds. Put on one zero, their energies agreed within 0.13 meV per atom in nine of ten, but about one magnetic run in fifty ended in another state."}, "notes": ["The moments are spins alone, and a site's is that within a sphere whose radius is about 0.4 of its atom's shortest bond.", "A label such as Sr1 counts that element's sites, in the structure's order."], "caution": "Some of these results are doubtful; see the notes after them.", "values": {"magnetic_order": "ferromagnetic", "kind_of_order_is_decided_in_this_method": true, "net_moment_μB_per_formula_unit": 2.04, "magnetisation_T": 0.034, "site_moments_μB": {"Ba": 0.04, "Sr1": 0.08, "Sr3": 0.04, "Sr4": 0.06, "Ca": 0.07}, "spin_polarisation_at_fermi_level_percent": -16, "list_of_orders": [{"order": "parallel spins", "energy_meV_per_magnetic_atom": 0}, {"order": "no moments", "energy_meV_per_magnetic_atom": 7.0}]}, "structure": {"cell": {"a": 6.136, "c": 18.44}, "sites": [["Ba", "2g", 0, 0, 0.3285], ["Sr", "1c", 0.5, 0.5, 0], ["Sr", "2e", 0, 0.5, 0.5], ["Sr", "2h", 0.5, 0.5, 0.3273], ["Sr", "4i", 0, 0.5, 0.156], ["Ca", "1a", 0, 0, 0]], "relaxed_in": "r²SCAN", "starting_structure": "a calculated one from the Alexandria database"}, "ground_state": {"method": "r²SCAN", "program": "dft", "energy_above_hull_meV_per_atom": 23}, "notes_on_the_results": {"notes": ["By their coarse meshes of k-points, the list's energies can be several meV off.", "The polarisation is averaged over about 0.1 eV, and is negative since it favours the minority spin.", "DFT often gives a metal weak moments that the real one lacks, so this one's may not be real.", "This is the lowest state found from eight collinear starts. The list's distances and energies, per magnetic atom, are from rougher runs with fewer k-points, on the structure relaxed from parallel spins. With the two compared states relaxed and with the full k-points, the best other state lies 6.9 meV per magnetic atom higher. Most of the moment lies outside the spheres of the atoms that count as magnetic, so these energies aren't couplings between those atoms' spins. The atoms that count as magnetic here are all of the Ba, 5/9 of the Sr and all of the Ca."]}}